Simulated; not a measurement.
{"property": "core-level binding energies and their shifts (XPS)", "surface": "hydroxylated anatase TiO₂(001), with 4.7 terminal OH per nm²", "species": "butanal (butanal), after a reaction on the surface. It has become C4H9O2 (with OH from the slab, bonded to the surface's Ti). Within the slab 1 Ti–O bond opened.", "structure_from": "r²SCAN+rVV10 in our DFT code relaxed it, after a search with a learned potential. That search was for the whole adsorbate and met this product on the way, so other products may lie lower, and the barrier to it wasn't calculated. In that functional it lies at -1.11 eV from the clean slab and the free adsorbate.", "series": ["Core levels of the products of the adsorption of aldehydes and ketones on hydroxylated anatase TiO₂(001), with 4.7 terminal OH per nm², changing the groups on the carbonyl", "Core levels of the products of the adsorption of butanal on hydroxylated crystalline oxides, changing the oxide"], "slab": "The slab was cut from the bulk crystal, with 4 trilayers, of which the lowest 2 are held. Split water has opened every third row of its Ti–O–Ti bridges, at places that were sought with the learned potential PET-MAD and ranked in r²SCAN+rVV10. Its back has the same ending, which is held too. Here its cell has 20 H, 79 O, 36 Ti and 4 C in all, on 1.28 nm², which makes 0.78 of the added species per nm². The spacing of the opened rows is this cell's, and the slab leaves out the real clean face's reconstruction. One OH in six gives no hydrogen bond.", "definition": "A binding energy is the energy that takes one electron out of that atom's core shell, with the other electrons relaxed and the nuclei held, as in the main line of an X-ray photoelectron spectrum (XPS). It counts from the clean face's vacuum level, with the substrate's own lines held where they are on the clean face, as spectra are aligned in practice. A measured spectrum counts from the sample's Fermi level, and so lies several eV lower, so it's the distances between the lines here, the substrate's included, that compare with one. A shift is this line less the other, so that a positive one is a higher binding energy. Its initial-state part is the change in the depth of the shell's Kohn–Sham level without a hole, and its final-state part is the rest, which is negative where the hole is better screened. Satellites, multiplets and vibrations are left out.", "method": "Plane-wave PAW DFT in VASP 6.6.1, in r²SCAN, HSE06 and PBEsol, all on that one structure, with a cutoff of 450 eV, real-space projectors, Gaussian smearing of 0.05 eV, a shifted 2×2 mesh, and the Coulomb kernel cut off across the vacuum. The PAW files are H, O, Ti_sv and C. Each energy is the difference of two self-consistent total energies, with and without the hole (ΔSCF). The hole is spherical and has no spin, and the rest of the core is frozen. The runs have no spin. The electron leaves the slab. Our own classical correction turns the thin slab, with a hole in every cell, into a thick solid with one hole. It treats the hole as a charge in a layered dielectric (after Komsa and Pasquarello, Phys. Rev. Lett. 110, 095505, 2013), whose permittivity is the slab's own answer to a field in r²SCAN. With a hole the bands' fillings are held, with few or no empty bands, so VASP's warnings of too few bands and of their order are expected. The energy is minimised until a step gains under 3 meV, or for at most 16 steps (twice, if those still gain over 30), in PBEsol from the ground state's orbitals, and then in each other functional from the last one's. That aims at the state which grows out of the ground state, though where the hole pulls an empty level down, electrons can drift into it. HSE06 took one point of that mesh, plus r²SCAN's change from there to the whole mesh. Charges are Bader's, from critic2, and count the hole's own. They're only a rough guide to a shift, since a hole makes its atom's basin swell, and the border between two atoms of one element moves easily. So a species' gain of Bader electrons overstates what the hole draws from the slab, most of all where its atom is bonded to the surface. A bond here is a distance within about 0.4 Å of the sum of two covalent radii.", "scale": "The calculation gives only differences, so each functional is made to match one measured line of each element, which no shift depends on: O 1s at 539.9 eV in H2O gas (as given by Ozaki et al., 2016); C 1s at 290.84 eV in CH4 gas (as given by Wang and Chong, 2025); Ti 2p3/2 at 453.8 eV from the Fermi level in titanium (as given by the X-Ray Data Booklet), with HSE06 made to match r²SCAN on TiCl4 gas instead. ", "known_errors": "Our lab check was on OH, water and small molecules on oxides, half of them on TiO₂. r²SCAN missed 14 measured shifts between two lines of one element in one sample by 0.30 eV on average, or 11% of their mean size (HSE06 by 0.31 eV and PBEsol by 0.29 eV), and by 1.1 at most, and had the right sign in 14 of the 14 of 0.2 eV or more. It missed 4 distances between lines of unlike elements by 0.34 eV on average, or 0.16% (HSE06 by 0.26 eV and PBEsol by 0.53 eV), and by 0.5 at most. That met our own marks. A transition metal's own line in a compound is less sure: r²SCAN missed 6 measured shifts of Ti, Cr, Fe and Co between gases by 0.45 eV on average, or 18% (HSE06 by 0.30 eV). The scale of Ti is set in a metallic crystal, and carries over to other materials less well. On such scales r²SCAN's binding energies of gases were off from measurements by -0.1 to +0.1 eV for Sn, -1.2 to -0.3 eV for Ti, -1.1 to -0.3 eV for Cr, +0.3 to +0.4 eV for Fe and +0.2 to +0.9 eV for Co (at most 0.3%), and no other element was tested. A distance between such a line and another element's has that error too, and shifts between like compounds should be surer. On the molecules by which we chose the PAW files, r²SCAN's shifts differed on average from those of all-electron PySCF, whose whole core relaxes, by 0.03 eV for O (2%; 8 molecules; 0.05 eV in the final-state part alone), 0.05 eV for C (1%; 10 molecules; 0.03 eV in the final-state part alone) and 0.09 eV for Ti (3%; 3 molecules; 0.10 eV in the final-state part alone). In tests on a few insulators and semiconductors, a line moved by 0.03 eV on average and 0.16 at most with the holes twice as far apart, at the same coverage (21 holes, in PBEsol); by 0.03 eV on average and 0.10 at most with a thicker slab (9 holes, in PBEsol); by 0.01 eV on average and 0.08 at most with a finer k-mesh (15 holes, in PBEsol); by 0.03 eV on average and 0.13 at most with a cutoff of 600 eV and exact projectors (9 holes, in r²SCAN). Between our thin slabs of one compound, the distance of the substrate's own lines from each other varies by up to about 0.4 eV (0.7 in SrTiO₃). No shift of a surface species from a free molecule was checked against measurements, and such a one also has the error of the face's vacuum level. The lines are for this coverage, and include the field of the species in the other cells. In three PBEsol tests outside metals, a quarter of the coverage moved a line by 0.14 to 0.37 eV, or 14 to 27% of the species' change to the vacuum level. A line also depends on its structure: bonds 0.02 Å shorter moved one molecule's Hf 4f by 0.22 eV.", "substrate": {"about": "Its own lines are of a hole on one atom near the clean slab's middle, which is only 5 Å under its outermost atoms, moved by their initial-state shifts to the mean of that element's atoms there.", "binding_energy_eV": {"Ti 2p3/2": {"r²SCAN": 463.5, "HSE06": 463.84, "PBEsol": 463.03}, "O 1s": {"r²SCAN": 535.65, "HSE06": 535.76, "PBEsol": 535.69}}, "standard_deviation_of_those_atoms'_levels_in_r²SCAN_eV": {"Ti": 0.06, "O": 0.12}, "electronic_permittivity_in_the_slab's_middle_in_r²SCAN": 5.6, "change_of_the_vacuum_level_from_the_clean_face's_in_r²SCAN_eV": -0.25}, "lines": [{"line": "O 1s", "atom": "O1", "which_is": "O in C4H8O, bonded to C, and to Ti of the surface", "atoms_like_it_with_itself": 1, "bond_lengths_ang": {"C": [1.42], "surface Ti": [1.83]}, "hydrogen_bonds": ["accepted from O, 1.65 Å from the H"], "height_over_the_clean_face's_outermost_heavy_atom_ang": 0.0, "binding_energy_eV": {"r²SCAN": 536.83, "HSE06": 536.85, "PBEsol": 536.91}, "shifts": [{"from": "the substrate's own line", "eV": {"r²SCAN": 1.17, "HSE06": 1.09, "PBEsol": 1.22}, "initial-state_part_in_r²SCAN_eV": 0.31, "final-state_part_in_r²SCAN_eV": 0.86}, {"from": "free butanal's O bonded to C", "eV": {"r²SCAN": -1.37, "HSE06": -1.35, "PBEsol": -1.38}, "initial-state_part_in_r²SCAN_eV": 1.14, "final-state_part_in_r²SCAN_eV": -2.51}], "in_r²SCAN": {"bader_charge_without_and_with_the_hole_e": [-1.15, -0.71], "species'_gain_of_bader_electrons_with_the_hole": 0.42, "correction_for_the_hole's_images_already_included_eV": 2.56}}, {"line": "C 1s", "atom": "C2", "which_is": "C in C4H8O, bonded to H, O and C, and to O of the surface", "atoms_like_it_with_itself": 1, "bond_lengths_ang": {"H": [1.1], "O": [1.42], "C": [1.51], "surface O": [1.41]}, "height_over_the_clean_face's_outermost_heavy_atom_ang": 1.3, "binding_energy_eV": {"r²SCAN": 293.26, "HSE06": 293.37, "PBEsol": 293.2}, "shifts": [{"from": "free butanal's C bonded to H, O and C", "eV": {"r²SCAN": -0.4, "HSE06": -0.42, "PBEsol": -0.39}, "initial-state_part_in_r²SCAN_eV": 1.36, "final-state_part_in_r²SCAN_eV": -1.76}], "in_r²SCAN": {"bader_charge_without_and_with_the_hole_e": [1.02, -0.05], "species'_gain_of_bader_electrons_with_the_hole": 0.69, "correction_for_the_hole's_images_already_included_eV": 2.78}}, {"line": "C 1s", "atom": "C3", "which_is": "C in C4H8O, bonded to 2 H and 2 C", "atoms_like_it_with_itself": 2, "bond_lengths_ang": {"H": [1.09, 1.09], "C": [1.52, 1.53]}, "height_over_the_clean_face's_outermost_heavy_atom_ang": 2.1, "binding_energy_eV": {"r²SCAN": 290.03, "HSE06": 290.06, "PBEsol": 290.04}, "shifts": [{"from": "free butanal's C bonded to 2 H and 2 C (the one at 290.87 eV in r²SCAN, 1.52 and 1.52 Å from its heavy neighbours)", "eV": {"r²SCAN": -0.84, "HSE06": -0.83, "PBEsol": -0.89}, "initial-state_part_in_r²SCAN_eV": 0.28, "final-state_part_in_r²SCAN_eV": -1.12}], "in_r²SCAN": {"bader_charge_without_and_with_the_hole_e": [0.09, -1.06], "species'_gain_of_bader_electrons_with_the_hole": 0.14, "range_of_the_like_atoms'_initial-state_shifts_from_this_one_eV": [0.0, 0.22], "correction_for_the_hole's_images_already_included_eV": 2.97}}, {"line": "C 1s", "atom": "C4", "which_is": "C in C4H8O, bonded to 3 H and C", "atoms_like_it_with_itself": 1, "bond_lengths_ang": {"H": [1.09, 1.09, 1.09], "C": [1.52]}, "height_over_the_clean_face's_outermost_heavy_atom_ang": 2.4, "binding_energy_eV": {"r²SCAN": 289.98, "HSE06": 290.01, "PBEsol": 289.95}, "shifts": [{"from": "free butanal's C bonded to 3 H and C", "eV": {"r²SCAN": -0.81, "HSE06": -0.79, "PBEsol": -0.86}, "initial-state_part_in_r²SCAN_eV": 0.2, "final-state_part_in_r²SCAN_eV": -1.01}], "in_r²SCAN": {"bader_charge_without_and_with_the_hole_e": [0.02, -1.1], "species'_gain_of_bader_electrons_with_the_hole": 0.1, "correction_for_the_hole's_images_already_included_eV": 3.02}}, {"line": "Ti 2p3/2", "atom": "Ti5", "which_is": "surface Ti bonded to 4 O, and to O of the species", "atoms_like_it_with_itself": 1, "bond_lengths_ang": {"O": [1.77, 1.93, 1.95, 2.03], "species O": [1.83]}, "height_over_the_clean_face's_outermost_heavy_atom_ang": -1.5, "binding_energy_eV": {"r²SCAN": 463.13, "HSE06": 463.38, "PBEsol": 462.72}, "shifts": [{"from": "the substrate's own line", "eV": {"r²SCAN": -0.36, "HSE06": -0.46, "PBEsol": -0.31}, "initial-state_part_in_r²SCAN_eV": -0.58, "final-state_part_in_r²SCAN_eV": 0.22}], "in_r²SCAN": {"bader_charge_without_and_with_the_hole_e": [2.28, 2.07], "correction_for_the_hole's_images_already_included_eV": 2.41}}, {"line": "O 1s", "atom": "O6", "which_is": "surface O bonded to H, and to C of the species", "atoms_like_it_with_itself": 1, "bond_lengths_ang": {"H": [0.97], "species C": [1.41]}, "hydrogen_bonds": ["accepted from O, 1.68 Å from the H", "donated to O, 2.09 Å from the H"], "height_over_the_clean_face's_outermost_heavy_atom_ang": 1.4, "binding_energy_eV": {"r²SCAN": 538.36, "HSE06": 538.38, "PBEsol": 538.39}, "shifts": [{"from": "the substrate's own line", "eV": {"r²SCAN": 2.71, "HSE06": 2.62, "PBEsol": 2.7}, "initial-state_part_in_r²SCAN_eV": 0.63, "final-state_part_in_r²SCAN_eV": 2.08}], "in_r²SCAN": {"bader_charge_without_and_with_the_hole_e": [-1.21, -0.74], "correction_for_the_hole's_images_already_included_eV": 2.75}}], "agreement_of_the_functionals": {"shifts_whose_sign_they_agree_on": 7, "shifts_whose_sign_they_disagree_on": 0, "their_mean_span": "0.08 eV, or 7% of the shifts' mean size"}, "clean_face's_top_atoms'_binding_energies_in_r²SCAN_eV": ["O bonded to H and Ti, 0.1 Å deep: 536.17", "O bonded to H and Ti, 0.1 Å deep: 536.97", "Ti bonded to 5 O, 1.7 Å deep: 463.21", "O bonded to 2 Ti, 0.9 Å deep: 535.73", "O bonded to 3 Ti, 1.9 Å deep: 535.79", "O bonded to 3 Ti, 3.5 Å deep: 535.63"], "structure": {"about": "In Å, with z along the outward normal. The atoms with lines are numbered, and the rest of the species and the slab's nearest atoms follow.", "cell_ang": [[11.325, 0.0, 0.0], [0.0, 11.325, 0.0], [0.0, 0.0, 25.0]], "atoms": ["O1 0.00 0.00 0.00", "C2 0.46 -0.01 1.34", "C3 -0.60 2.16 2.05", "C4 -0.34 3.63 2.37", "Ti5 0.07 0.99 -1.53", "O6 1.67 -0.74 1.40", "C 0.70 1.38 1.88", "H -1.27 4.18 2.49", "H 0.23 4.11 1.57", "H 0.24 3.74 3.29", "H -1.19 1.71 2.86", "H -1.21 2.09 1.15", "H 1.22 1.28 2.83", "H 1.37 1.90 1.19", "H -0.30 -0.54 1.92", "H 1.48 -1.65 1.11", "H -0.17 -1.63 -0.18", "H 2.99 -0.20 0.50", "O 0.10 2.67 -0.96", "O -1.80 0.78 -1.99", "O 1.95 0.73 -1.96", "O 0.08 0.51 -3.51", "O 0.06 -2.59 -0.10", "O 3.79 -0.13 -0.07", "H 4.07 -1.65 -0.11", "Ti 1.96 0.48 -3.93", "Ti -1.82 0.49 -3.93", "O 0.06 5.96 -0.91", "O -3.69 2.66 -0.89", "Ti 0.07 4.34 -1.72", "O 3.81 2.65 -0.91", "O -3.62 -0.07 -0.07", "O 4.12 -2.65 -0.14"]}, "run_times": ["the ground state of a slab in VASP, in PBEsol and then r²SCAN, with its answer to a field (139 atoms): 1,275 s on 16 vCPUs (AMD EPYC).", "the ground state of a slab in VASP, in PBEsol and then r²SCAN and then HSE06 (139 atoms): 3,688 s on 16 vCPUs (AMD EPYC).", "a core hole of a slab in VASP, in PBEsol and then r²SCAN, 6 runs (139 atoms): 736 to 902 s each on 16 vCPUs (AMD EPYC, Intel Xeon).", "a core hole of a slab in VASP, in PBEsol and then r²SCAN and then HSE06, 6 runs (139 atoms): 2,160 to 3,680 s each on 16 vCPUs (AMD EPYC, Intel Xeon)."]}